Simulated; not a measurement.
{"formula": "Sr4Mg6F19", "space_group": "I23", "property": "plasma frequency and Fermi velocity", "method": {"name": "r²SCAN", "program": "The DFT code and BoltzTraP2 26.3.1", "known_error": "In our tests on 28 metals, its plasma frequencies missed the measured ones by 13% in the median and were mostly too high, most of all in the magnets Fe and FeSn, at 1.7 and 2.6 times the measured."}, "notes": ["BoltzTraP2 interpolated the bands from 83 irreducible k-points. The sums over the Fermi surface are at 300 K, without spin–orbit coupling. The plasma frequency is Drude's, unscreened. All electrons are taken to have one mean free path λ, which isn't calculated. Correlations that make electrons heavier are left out."], "caution": "The crystal's structure or ground state is in some doubt; see the notes after the results.", "structure": {"cell": {"a": 9.152}, "sites": [["Sr", "8c", 0.1637, 0.1637, 0.1637], ["Mg", "12e", 0.1627, 0.5, 0], ["F", "2a", 0, 0, 0], ["F", "12d", 0.3523, 0, 0], ["F", "24f", 0.0338, 0.2888, 0.6719]], "relaxed_in": "r²SCAN", "starting_structure": "a calculated one from the Alexandria database"}, "values": {"plasma_frequency_eV": 2.06, "rms_fermi_velocity_1e5_m_per_s": 5.83, "resistivity_times_mean_free_path_1e-16_ohm_m2": 67.1}, "ground_state": {"method": "r²SCAN", "program": "dft", "energy_above_hull_meV_per_atom": 93, "magnetic_order": "none"}, "notes_on_the_results": {"notes": ["On their own k-mesh, these sums have 0.063 states per eV and atom at the Fermi level.", "The remaining notes are on the crystal's structure and ground state.", "The ground state's Fermi level lies about 1.1 eV above a gap of about 7.7 eV, with 1 electron between them for every 29 atoms.", "In our runs, under 1% of the halogen-rich crystals that began from a measured structure were metals without moments. So the real crystal may distort, split its valences or take moments, and have a gap, though HSE06 seldom opened one in such a metal's own structure."]}, "run_times": {"this_property": ["r²SCAN single point with band energies, 5 runs (29 atoms, 5×5×5 k-mesh): from 12 s (bands at 18 k-points) to 64 s (bands at 320 k-points) on 16 vCPUs (AMD EPYC), summing to 3.0 min.", "BoltzTraP2, band interpolation and Boltzmann transport, 3 runs (29 atoms, 2 bands): from 2 s (18 irreducible k-points) to 3 s (37 irreducible k-points) on 4 vCPUs (AMD EPYC), summing to 7 s.", "Together these used 48 vCPU-minutes."]}}